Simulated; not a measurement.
{"formula": "C10H6N4O5Zn", "space_group": "P-1", "property": "Bader charges", "method": {"name": "r²SCAN+rVV10, with Bader's analysis of the density", "program": "our DFT code", "known_error": "In our tests on over 100 crystals, our DFT code's and VASP's mean charges of an element differed by 0.01 e in the median, and by about 0.3 e at most, in perchlorates, where our DFT code's match a calculation with all the electrons."}, "notes": ["Sites are numbered by element in the order of the structure's list, and are given only where an element's atoms differ by 0.05 e or more.", "A Bader charge is not an oxidation state: in a salt it's usually smaller, and in an alloy it also counts how the atoms share the space.", "Our own script averages the atoms' charges, and gives any maximum of the density on a bond between two like atoms of a non-metal or metalloid to those atoms.", "The remaining notes are on the crystal's structure and ground state.", "The gap in r²SCAN+rVV10 is typically 20 to 30% too narrow, by our tests."], "structure": {"cell": {"a": 7.126, "b": 7.85, "c": 9.744, "alpha": 111.59, "beta": 107.33, "gamma": 92.09}, "sites": [["Zn", "2i", 0.0492, 0.3473, 0.1054], ["C", "2i", 0.0339, 0.1191, 0.4295], ["C", "2i", 0.0771, 0.2435, 0.3587], ["C", "2i", 0.0887, 0.0523, 0.6612], ["C", "2i", 0.1228, 0.1719, 0.5926], ["C", "2i", 0.2234, 0.7403, 0.212], ["C", "2i", 0.2484, 0.3536, 0.6853], ["C", "2i", 0.3702, 0.8685, 0.3592], ["C", "2i", 0.3966, 0.8411, 0.4964], ["C", "2i", 0.4519, 0.0443, 0.2147], ["C", "2i", 0.4749, 0.027, 0.3626], ["O", "2i", -0.0031, 0.8101, 0.7926], ["O", "2i", 0.1076, 0.6124, 0.2111], ["O", "2i", 0.2724, 0.2931, 0.0242], ["O", "2i", 0.3363, 0.4205, 0.8305], ["O", "2i", 0.4504, 0.8286, 0.7974], ["N", "2i", 0.1915, 0.4055, 0.4443], ["N", "2i", 0.2001, 0.767, 0.082], ["N", "2i", 0.2681, 0.4532, 0.602], ["N", "2i", 0.3208, 0.9103, 0.0867], ["H", "2i", 0.1545, 0.0917, 0.7861], ["H", "2i", 0.303, 0.3509, 0.9549], ["H", "2i", 0.2989, 0.9128, -0.0209], ["H", "2i", 0.3135, 0.7186, 0.4902], ["H", "2i", 0.3454, 0.5856, 0.6637], ["H", "2i", 0.3962, 0.2723, 0.0892]], "relaxed_in": "r²SCAN+rVV10", "starting_structure": "a measured one from the Crystallography Open Database"}, "values": {"mean_charges_e": {"Zn": 1.38, "C": 0.57, "O": -1.26, "N": -0.85, "H": 0.44}, "charges_of_unlike_sites_e": {"C1": -0.02, "C2": 1.39, "C3": -0.01, "C4": -0.01, "C5": 1.46, "C6": 1.46, "C7": -0.01, "C8": 0.01, "C9": 1.46, "C10": -0.01, "N1": -0.8, "N2": -0.85, "N3": -0.89, "N4": -0.87, "H1": 0.13, "H2": 0.67, "H3": 0.51, "H4": 0.15, "H5": 0.51, "H6": 0.64}, "mean_basin_volumes_Å3": {"Zn": 11.2, "C": 7.7, "O": 15.9, "N": 13.2, "H": 3.0}}, "ground_state": {"method": "r²SCAN+rVV10", "program": "our DFT code", "energy_above_hull_meV_per_atom": 207, "magnetic_order": "none"}, "run_times": {"this_property": ["Our DFT code, r²SCAN+rVV10 single point with Bader charges (52 atoms, 96 k-points): 50 s on 16 vCPUs (AMD EPYC)."]}}